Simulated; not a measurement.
{"material": "amorphous SiO₂/largely crystalline HfO₂ with an oxide layer of 75% Al and 25% V", "family": "dipole layers between amorphous silica and largely crystalline hafnia", "design": {"dopant": "V", "codopant": "Al", "share": 75}, "added_cations_1e14_per_cm2": {"Al": 5.44, "V": 1.81}, "method": "Learned potentials made this structure. NEP89 quenched the two films, and PET-MAD relaxed them, and then, with every mass set to 25 u, melted the middle of the stack at 5000 K, held it at 3200 K for 4.5 ps, cooled it to 1400 K in 9 ps and then to 100 K, and relaxed it. r²SCAN at 500 eV (PAW, Γ point, dipole correction) then relaxed it for up to 12 steps, towards 0.12 eV/Å. Atoms tagged 0 stayed where the potentials put them, and those tagged 2 moved as one body. The undoped stacks' and crystalline oxides' values were calculated beforehand in the DFT code, with the same PAW files. A threshold shift is the vacuum step of a blank, which is the same stack with a layer of HfO₂, less this stack's.", "check_against_measurements": "This method missed its check: for six elements, differences between mean shifts were 0.32 V off, where 0.25 was allowed and predicting no change gives 0.44. That supports a large change's direction, and not its size. The other quantities are unchecked. Measured with Al alone, in other stacks: +40 mV for each 10¹⁴/cm² (Suarez-Segovia et al., IEEE Electron Device Letters), and +0.12 V for 0.56 nm of its oxide (Zheng et al., IEEE Transactions on Electron Devices, 2022). No measured shift was compared for V.", "limits": "There is no silicon channel, gate metal or fixed charge, and the layer was put at the interface by hand. The potentials have no explicit long-range electrostatics. PET-MAD's energies favour large dipoles more than r²SCAN's do, so it probably exaggerates differences between layers. The slab's free faces can set its gap. The melt's height is fixed by an assumed volume for each oxide, which the added thickness mostly repeats.", "note": "This is one small glass. Its step scatters from glass to glass by 0.6 to 1.2 V, depending on the layer, so only the mean of many is a prediction. A state's shares are as the DFT code divides it among the atoms, and another division would give other shares.", "zero_of_the_shifts": "The blank only adds HfO₂ to HfO₂, which should shift nothing, yet its vacuum step lies 0.26 ± 0.05 V from that of the stack with no layer, for an unknown cause. So the zero of these shifts is unsure by about that much, and those from the blank were mostly more negative than the measured ones.", "threshold_shift_of_all_cells_V": {"mean": 0.284, "standard_error": 0.077, "cells": 127, "mean_from_the_stack_with_no_layer": 0.555}, "r2SCAN": {"vacuum_step_hafnia_less_silica_eV": -0.985, "slab_gap_eV": 2.367, "highest_filled_state_shares": {"Si": 0.0, "O": 0.95, "Hf": 0.05, "Al": 0.0, "V": 0.0}, "lowest_empty_state_shares": {"Si": 0.01, "O": 0.28, "Hf": 0.0, "Al": 0.03, "V": 0.68}, "threshold_shift_V": -0.642, "largest_force_left_eV_per_angstrom": 0.085, "dopants": {"Al": {"effective_coordination_number": 4.21, "oxygen_bond_angstrom": 1.808, "share_of_its_oxygens_on_Si": 0.4, "share_of_its_oxygens_on_Hf": 0.4}, "V": {"effective_coordination_number": 3.82, "oxygen_bond_angstrom": 1.728, "share_of_its_oxygens_on_Si": 0.12, "share_of_its_oxygens_on_Hf": 0.25}}, "Si_O_Si_bridges": 43, "oxygens_on_one_Si": 11, "O_O_bonds": 0}, "structure_from_the_learned_potentials": {"cell_angstrom": [10.5, 10.5, 29.0], "elements": "Si Si O O Si O O Si O Si Si Si O O O O Si Si O O O O Si O O O O O Si O Si O O O O O Si O Si O Si O O O O O O O O O Si O Si Si Si Si O Si O O O O O Si Si O O O O O O Si O O O O O O Hf O O O O O Hf O O Hf O Hf O O Hf O O O Hf Hf O Hf Hf O O Hf O O O O Hf Hf O Hf Hf Hf O O O O Hf O O O O O O O Hf O Hf Hf O O Hf O O O O Hf Hf Hf O Hf O O O O Al O Al O V O Al Al O O V O O O O Al O O O Al", "tags": "1001111011100101110100101010010110101001110001111110100011100001001110101122122121122222211111211212222112122221212111122211111121222121212111221111111111111111111111", "positions_angstrom": [[6.508, 1.406, 12.459], [10.06, 7.42, 6.405], [2.42, 7.739, 7.543], [3.726, 7.931, 9.829], [9.135, 2.375, 13.177], [0.542, 3.389, 9.586], [6.473, 5.821, 10.208], [6.4, 3.985, 6.951], [5.375, 9.755, 10.375], [0.608, 0.763, 12.187], [4.522, 3.212, 13.419], [7.18, 6.887, 6.098], [9.618, 8.591, 7.456], [3.019, 9.627, 11.546], [2.889, 2.609, 8.467], [0.989, 9.113, 9.932], [10.327, 4.169, 10.808], [7.591, 4.694, 9.692], [6.654, 5.325, 6.008], [9.11, 4.996, 10.096], [2.307, 5.9, 5.747], [6.117, 7.909, 5.368], [5.602, 4.591, 10.916], [0.992, 3.598, 6.941], [4.24, 4.285, 10.099], [8.722, 7.001, 5.539], [9.527, 1.038, 12.34], [6.251, 1.048, 8.515], [8.091, 9.01, 7.821], [3.041, 4.04, 13.255], [3.432, 8.661, 8.393], [1.348, 0.964, 10.737], [1.304, 1.776, 13.185], [0.709, 1.144, 8.388], [6.827, 3.534, 10.586], [4.889, 4.062, 7.52], [6.427, 10.319, 15.052], [2.571, 5.163, 8.222], [4.986, 8.916, 5.993], [1.627, 7.407, 11.993], [1.481, 0.078, 9.342], [0.653, 9.682, 12.527], [0.806, 8.001, 5.5], [0.138, 6.085, 7.165], [6.625, 2.439, 6.37], [4.775, 8.04, 12.446], [7.119, 0.912, 11.062], [5.79, 8.852, 15.253], [9.675, 3.52, 12.152], [7.519, 2.406, 13.226], [0.718, 6.249, 12.608], [2.778, 10.134, 8.386], [1.569, 8.912, 11.467], [1.266, 2.675, 8.276], [3.678, 4.028, 8.587], [6.469, 0.862, 6.89], [1.298, 6.057, 14.209], [4.332, 8.775, 11.109], [5.124, 2.253, 12.254], [7.447, 4.266, 8.15], [7.717, 10.283, 6.834], [4.834, 8.659, 7.599], [3.55, 8.438, 5.306], [6.626, 0.074, 9.792], [1.484, 5.181, 6.996], [7.299, 7.582, 7.584], [0.958, 5.091, 11.521], [7.799, 9.545, 9.315], [2.419, 3.845, 15.692], [5.354, 0.035, 5.965], [5.356, 4.719, 12.531], [2.321, 7.546, 5.928], [6.182, 0.188, 13.481], [7.759, 4.904, 14.445], [3.708, 4.327, 23.643], [6.154, 7.821, 23.69], [0.264, 2.459, 17.718], [6.473, 6.069, 21.878], [7.59, 0.822, 22.158], [10.364, 4.439, 19.352], [3.752, 6.066, 21.682], [2.674, 0.743, 16.518], [2.563, 7.862, 20.05], [9.007, 9.569, 21.682], [7.591, 4.32, 22.164], [8.961, 7.822, 23.639], [3.707, 0.822, 23.634], [2.342, 7.818, 22.16], [6.148, 0.817, 23.683], [4.148, 2.203, 16.341], [2.643, 0.755, 20.011], [9.68, 2.355, 14.719], [9.377, 9.647, 19.478], [7.968, 4.248, 20.021], [8.955, 0.824, 23.635], [4.342, 6.314, 14.636], [1.358, 4.285, 18.006], [10.255, 6.069, 23.267], [7.891, 7.861, 20.06], [2.342, 4.321, 22.164], [5.007, 9.567, 23.262], [6.472, 2.572, 21.876], [1.227, 9.57, 21.88], [6.506, 0.797, 18.318], [8.252, 1.895, 17.687], [6.152, 4.316, 23.694], [10.441, 0.92, 19.865], [9.001, 2.575, 21.682], [5.004, 6.068, 23.27], [2.338, 0.821, 22.163], [3.752, 2.577, 21.684], [8.968, 5.968, 19.492], [7.593, 7.819, 22.164], [4.196, 2.77, 19.627], [1.223, 6.069, 21.873], [10.395, 10.296, 17.658], [3.747, 1.96, 14.324], [5.363, 9.585, 18.084], [9.193, 2.58, 19.456], [8.959, 4.327, 23.64], [3.755, 9.567, 21.678], [1.222, 2.57, 21.873], [0.699, 10.243, 15.21], [5.077, 7.587, 19.496], [2.432, 6.132, 18.153], [2.544, 4.26, 20.027], [1.473, 0.926, 18.39], [7.752, 6.351, 17.969], [10.254, 9.569, 23.269], [3.806, 5.989, 19.659], [0.904, 7.817, 23.69], [0.898, 0.821, 23.692], [5.004, 2.57, 23.269], [5.391, 2.49, 17.915], [0.902, 4.317, 23.69], [7.846, 0.91, 19.995], [3.711, 7.82, 23.632], [3.955, 9.559, 19.557], [10.253, 2.57, 23.267], [6.729, 7.968, 18.412], [5.127, 0.862, 19.836], [9.438, 1.041, 16.249], [6.478, 9.568, 21.87], [9.001, 6.072, 21.682], [9.618, 6.483, 12.749], [6.775, 6.992, 13.708], [2.153, 2.74, 14.23], [3.08, 8.936, 14.815], [0.315, 6.664, 15.763], [8.004, 10.488, 15.438], [1.991, 9.563, 15.952], [10.386, 7.795, 19.153], [1.562, 7.764, 18.439], [2.915, 5.246, 14.605], [2.396, 9.405, 18.11], [2.86, 2.684, 18.05], [8.34, 6.416, 14.016], [5.694, 0.874, 16.084], [9.2, 7.167, 15.281], [0.245, 5.333, 16.807], [7.889, 9.595, 18.127], [4.615, 8.082, 14.193], [1.237, 7.927, 16.559], [5.219, 3.823, 14.815], [5.082, 4.529, 19.548], [5.93, 5.375, 14.13]]}, "structure_after_r2SCAN": {"cell_angstrom": [10.5, 10.5, 29.0], "elements": "Si Si O O Si O O Si O Si Si Si O O O O Si Si O O O O Si O O O O O Si O Si O O O O O Si O Si O Si O O O O O O O O O Si O Si Si Si Si O Si O O O O O Si Si O O O O O O Si O O O O O O Hf O O O O O Hf O O Hf O Hf O O Hf O O O Hf Hf O Hf Hf O O Hf O O O O Hf Hf O Hf Hf Hf O O O O Hf O O O O O O O Hf O Hf Hf O O Hf O O O O Hf Hf Hf O Hf O O O O Al O Al O V O Al Al O O V O O O O Al O O O Al", "tags": "1001111011100101110100101010010110101001110001111110100011100001001110101122122121122222211111211212222112122221212111122211111121222121212111221111111111111111111111", "positions_angstrom": [[6.536, 1.46, 12.333], [10.06, 7.42, 6.405], [2.42, 7.739, 7.543], [3.738, 7.932, 9.812], [9.171, 2.427, 13.055], [0.528, 3.401, 9.574], [6.479, 5.894, 10.124], [6.4, 3.985, 6.951], [5.411, 9.771, 10.374], [0.715, 0.898, 12.095], [4.564, 3.329, 13.265], [7.18, 6.887, 6.098], [9.618, 8.591, 7.456], [3.081, 9.625, 11.552], [2.889, 2.609, 8.467], [0.997, 9.17, 9.94], [10.332, 4.25, 10.756], [7.632, 4.781, 9.652], [6.654, 5.325, 6.008], [9.156, 5.112, 10.01], [2.307, 5.9, 5.747], [6.117, 7.909, 5.368], [5.646, 4.658, 10.853], [0.992, 3.598, 6.941], [4.27, 4.299, 10.085], [8.722, 7.001, 5.539], [9.627, 1.182, 12.113], [6.251, 1.048, 8.515], [8.091, 9.01, 7.821], [3.101, 4.182, 13.19], [3.432, 8.661, 8.393], [1.533, 1.032, 10.685], [1.362, 1.964, 13.071], [0.709, 1.144, 8.388], [6.909, 3.634, 10.589], [4.889, 4.062, 7.52], [6.613, 10.267, 14.768], [2.571, 5.163, 8.222], [4.986, 8.916, 5.993], [1.621, 7.48, 11.993], [1.516, 0.107, 9.328], [0.712, 9.826, 12.478], [0.806, 8.001, 5.5], [0.138, 6.085, 7.165], [6.625, 2.439, 6.37], [4.832, 7.952, 12.351], [7.186, 1.0, 10.95], [5.954, 8.835, 15.083], [9.621, 3.668, 12.101], [7.558, 2.392, 13.162], [0.736, 6.29, 12.559], [2.778, 10.134, 8.386], [1.602, 8.98, 11.464], [1.266, 2.675, 8.276], [3.678, 4.028, 8.587], [6.469, 0.862, 6.89], [1.291, 6.116, 14.164], [4.37, 8.769, 11.075], [5.175, 2.335, 12.127], [7.447, 4.266, 8.15], [7.717, 10.283, 6.834], [4.834, 8.659, 7.599], [3.55, 8.438, 5.306], [6.653, 0.076, 9.768], [1.484, 5.181, 6.996], [7.299, 7.582, 7.584], [0.996, 5.144, 11.46], [7.818, 9.535, 9.315], [2.354, 4.049, 15.581], [5.354, 0.035, 5.965], [5.411, 4.782, 12.473], [2.321, 7.546, 5.928], [6.201, 0.158, 13.24], [7.833, 4.958, 14.45], [4.197, 4.418, 23.272], [6.642, 7.912, 23.319], [0.705, 2.635, 17.573], [6.962, 6.161, 21.507], [8.079, 0.913, 21.787], [10.892, 4.454, 19.292], [4.241, 6.157, 21.311], [2.875, 0.854, 16.179], [3.052, 7.935, 19.69], [9.496, 9.66, 21.31], [8.079, 4.412, 21.793], [9.45, 7.913, 23.268], [4.196, 0.913, 23.262], [2.83, 7.91, 21.789], [6.637, 0.908, 23.312], [4.539, 2.227, 16.07], [3.124, 0.848, 19.65], [9.758, 2.331, 14.573], [9.826, 9.718, 19.152], [8.446, 4.333, 19.596], [9.444, 0.915, 23.264], [4.442, 6.349, 14.59], [1.787, 4.4, 17.854], [10.744, 6.16, 22.896], [8.377, 7.982, 19.66], [2.83, 4.412, 21.793], [5.495, 9.658, 22.891], [6.961, 2.663, 21.505], [1.716, 9.661, 21.509], [6.963, 0.9, 18.036], [8.704, 1.922, 17.348], [6.641, 4.408, 23.323], [10.892, 0.958, 19.563], [9.489, 2.666, 21.311], [5.493, 6.159, 22.899], [2.827, 0.912, 21.792], [4.24, 2.668, 21.313], [9.508, 6.019, 18.998], [8.082, 7.91, 21.793], [4.684, 2.865, 19.282], [1.711, 6.16, 21.502], [10.891, 10.36, 17.328], [3.798, 2.081, 14.15], [5.84, 9.708, 17.782], [9.664, 2.679, 19.136], [9.448, 4.418, 23.269], [4.243, 9.658, 21.307], [1.71, 2.661, 21.502], [0.856, 10.295, 14.917], [5.554, 7.686, 19.125], [2.896, 6.236, 17.764], [3.026, 4.37, 19.642], [1.878, 1.06, 18.102], [8.126, 6.422, 17.6], [10.743, 9.66, 22.898], [4.311, 6.101, 19.284], [1.392, 7.908, 23.319], [1.386, 0.912, 23.32], [5.492, 2.661, 22.898], [5.859, 2.573, 17.578], [1.391, 4.408, 23.319], [8.308, 0.96, 19.654], [4.2, 7.911, 23.261], [4.414, 9.651, 19.205], [10.741, 2.661, 22.896], [7.21, 8.072, 18.043], [5.598, 0.969, 19.538], [9.633, 0.835, 15.928], [6.966, 9.659, 21.499], [9.49, 6.163, 21.31], [9.632, 6.502, 12.653], [6.875, 6.996, 13.586], [2.209, 2.863, 14.188], [3.242, 9.018, 14.617], [0.384, 6.769, 15.766], [8.216, 10.358, 15.0], [2.153, 9.681, 15.734], [10.872, 7.927, 18.895], [2.016, 7.856, 18.136], [2.945, 5.385, 14.524], [2.851, 9.472, 17.761], [3.323, 2.768, 17.722], [8.425, 6.454, 13.959], [5.998, 0.896, 15.78], [9.305, 7.257, 15.185], [0.297, 5.68, 17.112], [8.397, 9.712, 17.68], [4.721, 8.094, 14.085], [1.471, 8.008, 16.33], [5.318, 3.832, 14.71], [5.56, 4.624, 19.212], [6.022, 5.406, 14.082]]}, "run_times": ["melt and quench of 2 cells with the learned potential PET-MAD, 64 runs (166 atoms): 2,394 to 5,449 s each on 4 vCPUs (AMD EPYC, Intel Xeon).", "r²SCAN relaxation, 128 runs (166 atoms): 111 to 646 s each on 16 vCPUs (AMD EPYC, Intel Xeon).", "HSE06 single point, 4 runs (166 atoms): 408 to 1,117 s each on 16 vCPUs (AMD EPYC, Intel Xeon)."]}